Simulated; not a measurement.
{"property": "migration barrier of a dopant or an impurity", "host": "Si", "host_structure": "diamond-cubic", "guest": "Ga", "defect": "interstitial Ga", "charge": 1, "unpaired_electrons": 0, "choice_of_charge": "A rough first look in r²SCAN tried the charges +3 and +1. This one was taken as the lowest of those over part of the gap. It needn't be the stable one at a given Fermi level.", "definition": "The highest point of the lowest path that was found on which the guest can travel without end in at least one direction, counted from the defect's lowest form (a form is a relaxed local minimum), at a fixed charge and spin. As for diffusion in equilibrium, the path needn't pass through that form, though a guest that starts there has to get out of it first. The guest may take a host atom's site while that atom stays beside it (within 3.3 Å for the lowest form, unless the path has a lower one, and about 4.7 Å on the way, or 0.3 Å more in the larger cell). It leaves out the energy to form the defect, and any trapping at others.", "method": "Plane-wave PAW DFT in our DFT code, on the host's r²SCAN lattice, with the supercell fixed and all atoms free. Forms were relaxed from many starts and joined by climbing-image elastic bands, in r²SCAN at 420 eV, in 64 sites with 2×2×2 k-points. The search then went on from its low forms and hops in 216 sites with one mean-value k-point. In all it took 68 relaxations and 48 bands in r²SCAN. r²SCAN's barrier is from single points on the deciding structures, at 520 eV with 2×2×2 k-points. HSE06's adds to each of those the change from r²SCAN to HSE06 in the 64-site cell, where both relaxed the forms and the bands. HSE06 had no search of its own. The barrier has no spin polarisation. Single points at 420 eV, with the searches' k-points, then tested the lowest form and the highest saddle against r²SCAN's triplet and, if that lay under 2.5 eV above, against a start with opposite spins. Warnings about magnetism can come from those. A charged cell has a uniform background, and no correction, which would nearly cancel in a barrier. There is no zero-point, thermal, spin–orbit or added dispersion term.", "known_errors": "Against measured barriers of interstitials, r²SCAN missed 13 in covalent semiconductors, mostly silicon, by 0.11 eV on average (at worst 0.75 too low); 5 of H, Li and He in TiO₂, SnO₂ and In₂O₃ by 0.42 eV on average (at worst 1.15 too low); and 10 loosely measured ones, most in nitrides, by 0.43 eV on average (at worst 1.15 too low). HSE06 did about as well. None was of a halogen or in HfO₂, ZrO₂ or Al₂O₃, and a measured barrier can include trapping or be along a harder direction. The search can miss a lower form or path. A second one, with other random starts and twice the effort, moved 3 of 97 barriers by over 0.1 eV. VASP, on the same structures, came within 0.02 eV of 18 r²SCAN barriers of closed-shell defects in hosts with a gap, on average, and 0.11 at worst.", "migration_barrier_eV": {"r2SCAN": 1.33, "HSE06": 1.38}, "r2SCAN_barrier_is_for_travel": "in all three dimensions", "directions": {"about": "These are r²SCAN's as relaxed, and those by extent count from form A. Directions and planes are in the conventional cell, and stand for their equivalents, which together may span more dimensions than one path does. All but the lowest had a lighter search, and so are upper bounds.", "r2SCAN_barriers_by_extent_of_travel_eV": {"in all three dimensions": 1.36}}, "path": {"about": "Structures and energies here are r²SCAN's as relaxed, before the final single points, and energies count from form A. A letter stands for all of a form's copies by symmetry, and a hop may be taken either way. Up to five of the lowest forms are listed, with those on the path. Other atoms than those named may lie well off their sites.", "forms": {"A": {"r2SCAN_energy_eV": 0.0, "is": "Ga between the sites. Nearest to the guest are 4 Si at 2.48 to 2.49 Å and 6 Si at 2.77 to 2.78 Å."}, "B": {"r2SCAN_energy_eV": 0.39, "is": "Ga 0.3 Å from a site of Si, with a displaced Si atom 2.3 Å from it. Nearest to the guest are 2 Si at 2.31 to 2.33 Å and 3 Si at 2.55 to 2.56 Å."}, "C": {"r2SCAN_energy_eV": 0.6, "is": "Ga on a site of Si, with a displaced Si atom 2.6 Å from it. Nearest to the guest are 5 Si at 2.37 to 2.61 Å."}}, "hops": [{"hop": 1, "between": ["A", "A"], "largest_moves": "Ga by 2.4 Å", "r2SCAN_energies_along_it_eV": [0.0, 0.43, 1.36, 0.8, 0.16, 0.0], "is_the_highest": true}], "a_sequence_of_hops_that_repeats": [1], "at_the_highest_saddle": "Nearest to the guest are 6 Si at 2.44 to 2.45 Å."}, "r2SCAN_as_relaxed_by_sites_in_the_supercell_eV": {"64": 1.36, "216": 1.36, "64, for the larger cell's form and saddle": 1.36}, "structures": {"about": "The cells are the host's r²SCAN ones. The atoms are those within 4.5 Å of the guest, in Å from it, as r²SCAN relaxed them. The saddle needn't lie beside the lowest form.", "space_group": "Fd-3m (227)", "conventional_cell_ang": [[5.444, 0.0, 0.0], [0.0, 5.444, 0.0], [0.0, 0.0, 5.444]], "supercell_ang": [[0.0, -16.332, 0.0], [-16.332, 0.0, 0.0], [0.0, 0.0, -16.332]], "lowest_form": ["Ga 0.00 0.00 0.00", "Si 1.43 -1.43 -1.44", "Si -1.44 -1.43 1.43", "Si 1.43 1.44 1.43", "Si -1.44 1.43 -1.43", "Si 2.77 0.00 0.00", "Si -0.01 -2.77 0.00", "Si 0.00 0.00 2.77", "Si 0.00 2.78 0.00", "Si 0.00 0.00 -2.78", "Si -2.78 0.00 0.00"], "highest_saddle": ["Ga 0.00 0.00 0.00", "Si -0.76 0.76 -2.19", "Si 0.76 -0.76 2.19", "Si 2.19 0.77 0.77", "Si -2.20 -0.77 -0.77", "Si -0.77 -2.20 0.77", "Si 0.77 2.20 -0.77", "Si -2.00 2.00 2.00", "Si 2.00 -2.00 -2.00", "Si -0.66 3.42 0.66", "Si -3.42 0.66 0.66", "Si 3.42 -0.66 -0.66", "Si 0.66 -3.42 -0.66", "Si -0.66 0.66 3.42", "Si 0.66 -0.67 -3.42"]}, "warnings_in_any_run_including_those_set_aside": {"cutoff_below_recommended": "The cutoff of 420 eV is below the recommended 500 eV.", "neb_end_point": "The first end point has a residual force of 0.0618 eV/Å, so the barrier from this end point is underestimated.", "gap_may_close": "The band gap may be spurious or overestimated because this calculation uses exact exchange with too few k-points.", "lost_moment": "An atom or the cell lost its initial magnetic moment."}, "run_times": ["a first look at one charge, with several r²SCAN relaxations side by side, in our DFT code (65 atoms): 163 s on 16 vCPUs (AMD EPYC).", "a stretch of the search, which is many r²SCAN relaxations and elastic bands, in our DFT code, 2 runs (65 to 217 atoms): 2,639 to 5,864 s each on 16 vCPUs (AMD EPYC).", "r²SCAN single point, in our DFT code, 2 runs (65 atoms): 27 to 33 s each on 16 vCPUs (AMD EPYC).", "r²SCAN single point, at the higher cutoff and on the finer mesh, in our DFT code, 4 runs (217 atoms): 136 to 176 s each on 16 vCPUs (AMD EPYC).", "relaxations in r²SCAN and then in HSE06, in our DFT code (65 atoms): 82 s on 16 vCPUs (AMD EPYC).", "elastic bands in r²SCAN and then in HSE06, with their ends' relaxations, in our DFT code, 3 runs (65 atoms): 439 to 521 s each on 16 vCPUs (AMD EPYC).", "HSE06 single point, in our DFT code (65 atoms): 87 s on 16 vCPUs (AMD EPYC).", "r²SCAN single points that test a closed shell against spin-polarised states, in our DFT code (217 atoms): 390 s on 16 vCPUs (AMD EPYC).", "r²SCAN and HSE06 single points that test a closed shell against spin-polarised states, in our DFT code, 2 runs (65 atoms): 443 to 514 s each on 16 vCPUs (AMD EPYC)."]}